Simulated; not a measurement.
{"formula": "EuMg(CO3)2", "space_group": "R-3", "property": "magnetic ordering temperature, exchange couplings and magnons", "method": {"name": "r²SCAN+U (U = 5.4 eV on Eu) linear response, with a classical Monte Carlo", "program": "The DFT code and UppASD 6.0.2", "known_error": "It gave 0.5 to 2.9 times the measured one, and came within a quarter for none."}, "notes": ["These values belong to the calculated collinear order, which may well not be the real one, and another order would have others.", "The spins are turned slightly, with all the electrons free to relax, and the energy is mapped on E = −Σ J e·e over pairs of unit vectors, so a positive J favours parallel spins.", "The Curie–Weiss temperature is much rougher than an ordering temperature, and can have the wrong sign where couplings compete.", "A coupling's neighbours are the number of such pairs that an atom of its first site has, on average.", "With the same couplings, quantum spins S would have mean-field and Curie–Weiss temperatures (S + 1)/S times as large as these classical ones.", "The model leaves out the spins' dipolar energy, which matters where they order at a few kelvin.", "With a U the couplings and magnons may still be too strong. Classical spins order too low, which can hide that in the temperature.", "The remaining notes are on the crystal's structure and ground state.", "r²SCAN can make the volume of a compound of divalent Eu 5% too small.", "r²SCAN puts europium's filled 4f states too high, so the real gap may be much wider than r²SCAN's.", "r²SCAN can choose the wrong magnetic order, or give one to a crystal that really has none."], "caution": "The crystal's structure or ground state is in some doubt; see the notes after the results.", "values": {"curie_temperature_K": 0.63, "mean_field_temperature_K": 0.9, "curie_weiss_temperature_K": 0.9, "model_keeps_the_order": true, "magnon_bandwidth_meV": 0.096, "spin_wave_stiffness_meV_Å2": 0.24, "exchange_stiffness_pJ_per_m": 0.01, "mean_spins_with_what_they_induce_μB": {"Eu": 7.0}, "chief_couplings": [{"pair": "Eu–Eu", "distance_Å": 4.91, "neighbours": 6, "J_meV": 0.04}]}, "structure": {"cell": {"a": 4.91, "c": 16.433}, "sites": [["Eu", "3a", 0, 0, 0], ["Mg", "3b", 0, 0, 0.5], ["C", "6c", 0, 0, 0.2398], ["O", "18f", 0.0467, 0.4401, 0.9081]], "relaxed_in": "r²SCAN", "starting_structure": "a calculated one from the Open Quantum Materials Database"}, "ground_state": {"method": "r²SCAN", "program": "dft", "energy_above_hull_meV_per_atom": 13, "magnetic_order": "ferromagnetic", "kind_of_order_is_decided_in_this_method": false}, "notes_on_the_results": {"notes": ["Europium's couplings are weak, so they can be sensitive to the PAW data, to the U, and to the orbitals on which that acts, which here are orthogonalised pseudo-atomic ones.", "In this calculation it is an insulator.", "All of one atom's couplings add up to: Eu +0.23 meV. The model fades them out between 7 and 14 Å, and each sum is of the faded ones, though the chief couplings are given whole.", "In the model this order is stable against every small turn, so no spiral, canting or other order lies lower.", "The magnons are from linear spin-wave theory without anisotropy. Their stiffness is the geometric mean of three principal values that run from 0.09 to 0.39 meV Å².", "The response is on a k-mesh of 196 points, with a smearing of 0.05 eV.", "The remaining notes are on the crystal's structure and ground state.", "The magnetic order is undecided, since the lowest states are too close to rank with confidence.", "The gap depends on the order: in r²SCAN and on the same k-points, another state, with opposed spins and no net moment, has a gap that is 0.11 eV wider."]}, "run_times": {"this_property": ["r²SCAN+U single point (10 atoms, 196 k-points, spin-polarised, light settings): 19 s on 4 vCPUs (Intel Xeon).", "r²SCAN+U single point with exchange couplings (10 atoms, 196 k-points, spin-polarised): 4.1 min on 4 vCPUs (Intel Xeon).", "UppASD, classical Heisenberg Monte Carlo temperature scan with the model's ground state and spin waves (1 spin and 54 couplings per cell, supercells of some thousands of spins): 90 s on 2 vCPUs (AMD EPYC).", "Together these used 21 vCPU-minutes."]}}